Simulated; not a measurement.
{"formula": "KSnAsS5", "space_group": "Pbam", "property": "spin–orbit splittings at the band edges", "method": {"name": "r²SCAN with spin–orbit coupling", "program": "dft", "known_error": "In our tests on 11 semiconductors with no atom heavier than tellurium, r²SCAN's split-off energies were typically 5% under the measured ones (in Carrier and Wei, arXiv:cond-mat/0403409), while its gaps are usually too narrow, and its spin splittings have had only one test against measurement (Sakano et al., arXiv:1205.3005)."}, "notes": ["The bands, and so the gap, were made self-consistent with spin–orbit coupling, with no atom moved.", "The crystal has an inversion, which with time reversal keeps every level twofold, so no band's spins are split.", "Coordinates of k are in the reciprocal axes of the conventional cell.", "The remaining notes are on the crystal's structure and ground state.", "The gap in r²SCAN+rVV10 is typically 20 to 30% too narrow, by our tests."], "structure": {"cell": {"a": 8.121, "b": 13.799, "c": 7.44}, "sites": [["K", "4g", 0.1079, 0.339, 0], ["Sn", "4e", 0, 0, 0.233], ["As", "4h", 0.2006, 0.7744, 0.5], ["S", "4g", 0.212, 0.0397, 0], ["S", "4h", 0.1288, 0.4083, 0.5], ["S", "4h", 0.2164, 0.0238, 0.5], ["S", "8i", 0.049, 0.816, 0.263]], "relaxed_in": "r²SCAN+rVV10", "starting_structure": "a measured one from the Crystallography Open Database"}, "values": {"r²SCAN_gap_without_the_coupling_eV": 2.06, "r²SCAN_gap_with_the_coupling_eV": 2.06, "valence_top_at": "Γ", "conduction_bottom_at": "near k = (0.48, 0, 0)", "valence_spin_splitting_meV": 0, "valence_spin_splitting_coefficient_α_eV_Å": 0, "conduction_spin_splitting_meV": 0, "conduction_spin_splitting_coefficient_α_eV_Å": 0}, "measured": ["Measured: band gap 2.11 eV (powder, diffuse reflectance).", "Measured: optical gap 2.11 eV (at an unstated temperature, by diffuse reflectance, on a powder)."], "ground_state": {"method": "r²SCAN+rVV10", "program": "dft", "energy_above_hull_meV_per_atom": 1, "magnetic_order": "none"}, "notes_on_the_results": {"notes": ["Without the coupling, neither edge is a threefold level that lies clear of the other bands, so no split-off energy is given."]}, "run_times": {"this_property": ["r²SCAN single point (32 atoms, 18 k-points): 22 s on 4 vCPUs (AMD EPYC).", "r²SCAN single point (32 atoms, 48 k-points): 15 s on 16 vCPUs (AMD EPYC).", "r²SCAN single point with band energies, 3 runs (32 atoms, 18 k-points): from 12 s (bands at 8 k-points) to 16 s (bands at 23 k-points) on 16 vCPUs (AMD EPYC), summing to 41 s.", "r²SCAN+SOC single point with band energies (32 atoms, 18 k-points, with a search for the band edges over many further k-points): 34 s on 16 vCPUs (AMD EPYC).", "Together these used 25 vCPU-minutes."]}}